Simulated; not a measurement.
{"formula": "ErScS3", "space_group": "Pnma", "property": "Pockels effect", "method": {"name": "the symmetry of the structure as r²SCAN relaxed it, within 0.03 Å", "program": "our DFT code", "known_error": "It is exact for that structure, but the relaxation can lose a weak distortion, and can't find one that the starting structure's symmetry forbids."}, "notes": ["The remaining notes are on the crystal's structure and ground state.", "Er is calculated as trivalent, with its 4f electrons held in the core, so their moment and levels are left out. Its PAW file is pslibrary's, regenerated with an added f projector that was set by agreement with VASP.", "The gap in r²SCAN is usually too narrow, but the 4f levels that are left out, above all Pr's and Tb's, can really lie inside a wide gap, and make the real one narrower still."], "values": {"largest_r_pm_per_V": 0.0, "largest_n3r_pm_per_V": 0.0, "largest_n3r_over_the_permittivity_along_the_field_pm_per_V": 0.0}, "structure": {"cell": {"a": 6.953, "b": 9.512, "c": 6.338}, "sites": [["Er", "4c", 0.101, 0.25, 0.458], ["Sc", "4a", 0, 0, 0], ["S", "4c", 0.4492, 0.25, 0.6483], ["S", "8d", 0.184, 0.5733, 0.676]], "relaxed_in": "r²SCAN", "starting_structure": "a calculated one from the Materials Project"}, "ground_state": {"method": "r²SCAN", "program": "our DFT code", "energy_above_hull_meV_per_atom": 16, "magnetic_order_without_4f_moments": "none"}, "notes_on_the_results": {"notes": ["It is zero, since the crystal has an inversion centre.", "The remaining notes are on the crystal's structure and ground state.", "The crystal's relaxation began in space group Pna2_1 with 20 atoms in the primitive cell, and ended within 0.03 Å of the higher symmetry of space group Pnma."]}}